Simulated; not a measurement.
{"formula": "Cs2EuMgSb2", "space_group": "P-4m2", "property": "refractive index and optical absorption", "method": {"name": "r²SCAN+rVV10 by independent particles, moved to HSE06's gap, without excitons, local fields, phonons or spin–orbit coupling", "program": "dft", "known_error": "In our test on PbTe, whose gap spin–orbit coupling nearly closes, this method falsely made it a solar cell of 28% efficiency."}, "notes": ["Spin–orbit coupling, which is left out, may change the gap and this spectrum.", "The onsets share the error of HSE06's gap. In our tests on three rock-salt chalcogenides of divalent europium, HSE06's gap was 1 to 1.5 eV narrower than the measured one, and we have no test on its other compounds.", "The remaining notes are on the crystal's structure and ground state.", "r²SCAN can make the volume of a compound of divalent Eu 5% too small.", "r²SCAN puts europium's filled 4f states too high, so the real gap may be much wider than r²SCAN's.", "The ground state's two gaps alone don't show whether spin–orbit coupling has inverted the bands.", "With spin–orbit coupling a gap in r²SCAN+rVV10 is usually too narrow, unless the bands are inverted, so it needn't be nearer the real one than the gap without.", "r²SCAN+rVV10 can choose the wrong magnetic order, or give one to a crystal that really has none."], "caution": "Some of these results are doubtful; see the notes after them.", "values": {"refractive_index_at_long_wavelengths": 2.5, "electronic_permittivity": 6.24, "refractive_index_at_589_nm": 2.9, "refractive_index_at_589_nm_by_polarisation": {"across c": 2.96, "along c": 2.77}, "birefringence_at_long_wavelengths": 0.063, "birefringence_at_589_nm": 0.19, "abbe_number": null, "onset_of_direct_absorption_at_1_per_μm_eV": 1.69, "onset_above_band_gap_eV": 0.15, "onset_of_direct_absorption_at_10_per_μm_eV": 2.24, "direct_absorption_at_589_nm_per_μm": 6.1, "efficiency_of_an_ideal_solar_cell_0.5_μm_thick_by_direct_absorption_percent": 27.2}, "structure": {"cell": {"a": 5.225, "c": 8.867}, "sites": [["Cs", "2g", 0, 0.5, 0.3622], ["Eu", "1a", 0, 0, 0], ["Mg", "1b", 0.5, 0.5, 0], ["Sb", "2g", 0, 0.5, 0.8088]], "relaxed_in": "r²SCAN+rVV10", "starting_structure": "a calculated one from the Open Quantum Materials Database"}, "ground_state": {"method": "r²SCAN+rVV10", "program": "dft", "energy_above_hull_meV_per_atom": 10, "magnetic_order": "antiferromagnetic"}, "notes_on_the_results": {"notes": ["Spin–orbit coupling takes much of r²SCAN+rVV10's gap, so this spectrum, which lacks it, may be far from the real one.", "Every transition is moved up by 1.25 eV, which makes the least direct gap 1.56 eV, as in HSE06. The band gap in HSE06 is 1.54 eV, and without phonons nothing is absorbed between the two.", "The transition across r²SCAN+rVV10's least direct gap is weak: its Kane energy 2|p|²/m is 0.04 eV, as a mean over polarisations (0.04 across c and 0.03 along c). That is summed over the 6 transitions within about 0.03 eV of the lowest. The first transition at that point whose mean Kane energy is 1 eV or more lies 1.71 eV higher.", "The polarisations' onsets lie close together: their spread, from where one reaches 1 per μm to where all do, is 0.01 eV.", "Up to 9 eV, the mean ε₂, smoothed by 0.1 eV, has peaks of 2.5 at 2.3 eV and 13 at 4.4 eV.", "Light of 589 nm lies above the direct gap, so the index there is the real part of a complex one, which we haven't tested and which can change fast with the wavelength. The mean index doesn't rise from 656 nm to 486, where it is 2.76 and 2.64, so it has no Abbe number.", "Sunlight (AM1.5G) offers 27.7 mA/cm² above the band gap of 1.54 eV, of which a film 500 nm thick on a mirror, with no reflection at its front, absorbs 23.9. With only the radiative loss of a perfect absorber with that gap, a film's efficiency would be 27.2%. That is as uncertain as the absorption near the edge.", "The shift exceeds the gap that it corrects, so the strength of the absorption near the edge is uncertain. Where that absorption is strong, the index is uncertain too, even at long wavelengths. In a magnet one shift for all transitions is crude, and those within an ion's own shell, which colour many such crystals, are missing. If p, d or f levels of Sb form a band edge, spin–orbit coupling mixes them, which can brighten a weak or forbidden transition, though not one that parity forbids. r²SCAN+rVV10 misplaces the f levels of Eu, so the transitions from or to them are unreliable."]}, "run_times": {"this_property": ["HSE06 single point with band energies (12 atoms, 3×3×3 k-mesh, bands at 6 k-points, spin-polarised): 1.7 min on 16 vCPUs (Intel Xeon).", "r²SCAN+rVV10 single point with independent-particle optics (12 atoms, 96 k-points, 48-point k-mesh for the optics, 180 bands, k·p interpolation between the k-points, spin-polarised): 2.1 min on 16 vCPUs (Intel Xeon).", "r²SCAN+rVV10 single point with independent-particle optics (12 atoms, 96 k-points, 1 k-point for the optics, 42 empty bands, spin-polarised): 67 s on 16 vCPUs (Intel Xeon).", "Together these used 79 vCPU-minutes."]}}